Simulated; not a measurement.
{"title": "CF₃• taking H from (*C)₂(*CH)CH, on diamond(100)-(2×1), with one H on each dimer atom", "sort": "abstraction by a radical", "process": "chemical etching, by neutral molecules or atoms in a vacuum, with no ions, light or solvent", "equation": "(*C)₂(*CH)CH + CF₃(g) → (*C)₂(*CH)C• + CHF₃(g)", "notation": "A star marks an atom that is bound to the rest of the solid, a dot a dangling bond, and (g) one molecule or atom in the gas.", "surface": "diamond(100)-(2×1), with one H on each dimer atom.", "molecules": ["CF₃, trifluoromethyl radical"], "series": [{"series": "A radical takes an atom from the surface (the surface: diamond(100)-(2×1), with one H on each dimer atom; the site: 1; the bond: to H; the atom's end groups: H; the atom's bonds to the solid: 3)", "what_changes": "the etchant", "here": "CF₃"}, {"series": "A radical takes an atom from the surface (the etchant: CF₃; the atom's end groups: H; the atom's bonds to the solid: 3; the kind of bond: an end group's)", "what_changes": "the surface and its site", "here": "diamond(100)-(2×1), with one H on each dimer atom; site 1; (*C)₂(*CH)CH; bond to H"}], "method": {"slab": "The slab was cut from the bulk crystal, with 8 atomic layers and a back of H-ended dimers. The lowest 3 layers and their H are held. For this record DFT relaxed all but the 64 held atoms of the slab's 160 (C₁₂₈H₃₂), in a periodic cell of 10.06 by 10.06 Å at 90° (1.01 nm²) that is 25 Å high. The cell's sides and the held atoms' places were set beforehand, with our DFT code, another plane-wave PAW code.", "dft": "Plane-wave PAW DFT in VASP 6.6.1, with a cutoff of 500 eV, a 2×2 mesh of k-points shifted from Γ by 0.5 and 0.5 of a step, Gaussian smearing of 0.01 eV and a dipole correction. Each gas is one molecule in a box, at the same cutoff. The PAW datasets are VASP's C_GW_new, F_GW_new and H_GW, whose projectors are applied in real space on slabs. Structures were converged on r²SCAN+rVV10's own forces, to 0.03 eV/Å unless a doubt says otherwise, by our optimiser, in which a learned potential only chooses the next point. Each energy is then a single point from a fresh start, with its total moment held at a whole number. Where a closed shell on a slab had orbitals that polarise easily, or a narrow gap, a start with opposed moments was tried too, and a triplet if that won, if the gap was narrow or, in r²SCAN+rVV10, if one atom had filled and empty levels close together. A molecule with a small gap was tried at other total moments. Other methods began from r²SCAN+rVV10's moments, and on a slab kept an open shell's total. The lowest state is given, and that search can miss a lower one. The values in HSE06-D3(BJ), rev-vdW-DF2 and RPBE are such single points on r²SCAN+rVV10's structures, and not those methods' own minima or saddles. RPBE has no dispersion term, so can put a state that dispersion binds, as it does a large adsorbed molecule, far too high. Short launches in RPBE start each run, seed its spins, and print the charges of r²SCAN+rVV10's orbitals, which they then hold still. Their energies and forces, of which VASP can warn, aren't used. HSE06's exact exchange is on VASP's coarser grid (PRECFOCK = Fast), which by an estimate puts about 1% of such cases off by 0.02 to 0.05 eV, or over 10% of a small value.", "search": "Paths were searched with the potential PET-MAD (PET-MAD-S 1.6, learned from r²SCAN without spin), with D3(BJ) added. From 1 choice of reacting atoms it relaxed 105 poses with the bonds half made, tried to climb from 11 of them to saddles, and drove the bonds from 10 other starts, and found 16 paths, repeats included. 3 of the lowest paths were then tried in DFT. The record gives one that runs downhill from the gas if there is one, and otherwise the lowest, preferring those without side reactions. Each saddle has a negative curvature in DFT, and was followed down on both sides. A lower path, or another reaction altogether, may exist. Any barrier between the gas and the path's start wasn't searched for in DFT. Beside those counts, a second search from 32 new starts, with another learned potential, offered DFT one further path. The lowest product was also sought by a second search, from new starts.", "clusters": "A value “on a cluster” is the slab's in HSE06-D3(BJ), plus the named method's less HSE06-D3(BJ)'s on C5H10F3, which is cut from each structure around the reacting atoms, with H on its 8 cut bonds. A gas is its own cluster. Those runs are PySCF's, all-electron and scalar-relativistic (X2C), with density fitting and no counterpoise correction. The functionals are in x2c-TZVPPall with added diffuse functions, and the VV10 and rVV10 terms are evaluated on densities that were converged without them. CCSD(T) is on restricted Hartree–Fock orbitals in x2c-TZVPPall, with a frozen core, and without the empty natural orbitals that MP2 and HSE06 hardly fill. MP2 adds those orbitals and the step to x2c-QZVPPall with diffuse functions, without extrapolating. Whatever the cluster leaves out, such as most of a molecule's binding by dispersion, stays the hybrid's. As a test of the cut, the change from r²SCAN+rVV10 to HSE06-D3(BJ) in the barrier differs by 0.01 eV between cluster and slab, or 4% of that value. In six steps of deposition, ωB97M-V's values on a cluster lay a mean 0.07 eV (6%) from its values on the whole slab in our DFT code, mostly binding more, and 0.19 eV (25%) for one adsorption.", "zero_point_terms": "They are harmonic, from the vibrations of 10 atoms at and around the reacting bonds, with all the others held. DFT's are from central differences of 0.03 Å, which soften the turning of an X–H, so that a free H₂'s or HF's reads up to about 200i cm⁻¹. "}, "known_errors": ["For five abstractions of H from silanes and germane by H or Br atoms in the gas, whose measured activation energies are 0.03 to 0.22 eV, r²SCAN+rVV10 and HSE06-D3(BJ) gave no barrier, and CCSD(T) on r²SCAN+rVV10's paths was 67% too low, so all missed our mark. These checks, and any counts of repeated searches, are from calculations in our DFT code, another code. The quickest 26 of 28 steps that were searched afresh in both codes had the same sort of outcome, though in one a search found only a part of the path. Their r²SCAN+rVV10 barriers and other energies differed by a mean 0.018 eV (under 2%), and by at most 0.05 eV but for two reaction energies (0.13 and 0.28 eV), whose searches probably found different products. The other 2 weren't compared.", "In a random 44 steps with a whole barrier, a harder search from another seed moved that by a mean 0.04 eV (3%), and lowered no highest saddle by over 0.05 eV, but in two it found only a barrier 0.3 or 0.5 eV (5 or 48%) higher. Of eight with a partial or stray path, it lowered one by 1.05 eV (75% of those barriers' mean). Of 11 with no barrier, it gave a saddle in one. ", "Energies are electronic ones, extrapolated to no smearing, with no zero-point, thermal or entropy terms and no spin–orbit coupling. They hold for this slab and coverage, and the slab's size wasn't varied for this case."], "doubts": ["Semilocal DFT spreads an unpaired electron too widely, which usually lowers a radical's barriers, and can remove them."], "reacting_bonds": {"mechanism_searched": "The radical takes H from C, and leaves with it.", "site_and_mechanism": "directly", "bonds_to_form": ["C161–H145"], "bonds_to_break": ["C113–H145"]}, "outcome": "One saddle was found on the path. The step's largest rise is from the path's end to the products apart.", "values": [{"quantity": "barrier", "definition": "The energy of the saddle less that of the path's start.", "eV": {"r²SCAN+rVV10": 0.24, "CCSD(T) on a cluster": 0.45, "HSE06-D3(BJ)": 0.32, "rev-vdW-DF2": 0.17, "RPBE": 0.36, "ωB97M-V on a cluster": 0.41}, "agreement": "The slab's 3 methods with dispersion span 0.15 eV, or 62% of r²SCAN+rVV10's value.", "zero_point_term_to_add_eV": {"r²SCAN+rVV10": -0.16}}, {"quantity": "saddle's energy from the gas", "definition": "The energy of the saddle less that of the reactants apart. It's negative where the saddle lies below the gas's level.", "eV": {"r²SCAN+rVV10": 0.05, "CCSD(T) on a cluster": 0.33, "HSE06-D3(BJ)": 0.18, "rev-vdW-DF2": 0.0, "RPBE": 0.45, "ωB97M-V on a cluster": 0.28}, "agreement": "The slab's 3 methods with dispersion span 0.18 eV. RPBE, without dispersion, has the same sign as r²SCAN+rVV10.", "zero_point_term_to_add_eV": {"r²SCAN+rVV10": -0.15}}, {"quantity": "reverse barrier", "definition": "The energy of the saddle less that of the path's end.", "eV": {"r²SCAN+rVV10": 0.42, "CCSD(T) on a cluster": 0.65, "HSE06-D3(BJ)": 0.51, "rev-vdW-DF2": 0.34, "RPBE": 0.53, "ωB97M-V on a cluster": 0.61}, "agreement": "The slab's 3 methods with dispersion span 0.17 eV, or 40% of r²SCAN+rVV10's value.", "zero_point_term_to_add_eV": {"r²SCAN+rVV10": -0.17}}, {"quantity": "largest rise", "definition": "Each method's own largest rise from one state to a later one, between the reactants and the products, among the states that it calculated. In r²SCAN+rVV10 it's from the path's end to the products apart.", "eV": {"r²SCAN+rVV10": 0.31, "CCSD(T) on a cluster": 0.45, "HSE06-D3(BJ)": 0.32, "rev-vdW-DF2": 0.29, "RPBE": 0.45, "ωB97M-V on a cluster": 0.41}, "agreement": "The slab's 3 methods with dispersion span 0.03 eV, or 10% of r²SCAN+rVV10's value.", "zero_point_term_to_add_eV": {"r²SCAN+rVV10": -0.01}}, {"quantity": "adsorption energy", "definition": "The energy of the path's start less that of the reactants apart. It's negative where the gas binds, before it reacts. Only places near the reacting sites were searched.", "eV": {"r²SCAN+rVV10": -0.19, "CCSD(T) on a cluster": -0.12, "HSE06-D3(BJ)": -0.13, "rev-vdW-DF2": -0.16, "RPBE": 0.09, "ωB97M-V on a cluster": -0.13}, "agreement": "The slab's 3 methods with dispersion agree on the sign, and span 0.06 eV, or 32% of r²SCAN+rVV10's value. RPBE, without dispersion, has the opposite sign to r²SCAN+rVV10.", "zero_point_term_to_add_eV": {"r²SCAN+rVV10": 0.01}}, {"quantity": "reaction energy", "definition": "The energy of the products apart less that of the reactants apart. It's negative where the step releases energy. The surface after was relaxed from this path's end, and may not be in its lowest form.", "eV": {"r²SCAN+rVV10": -0.07, "CCSD(T) on a cluster": -0.09, "HSE06-D3(BJ)": -0.05, "rev-vdW-DF2": -0.04, "RPBE": -0.1, "ωB97M-V on a cluster": -0.08}, "agreement": "The slab's 3 methods with dispersion agree on the sign, and span 0.03 eV. RPBE, without dispersion, has the same sign as r²SCAN+rVV10.", "zero_point_term_to_add_eV": {"r²SCAN+rVV10": 0.01}}, {"quantity": "reaction energy before anything leaves", "definition": "The energy of the path's end less that of the reactants apart.", "eV": {"r²SCAN+rVV10": -0.37, "CCSD(T) on a cluster": -0.33, "HSE06-D3(BJ)": -0.33, "rev-vdW-DF2": -0.33, "RPBE": -0.08, "ωB97M-V on a cluster": -0.33}, "agreement": "The slab's 3 methods with dispersion agree on the sign, and span 0.04 eV, or 11% of r²SCAN+rVV10's value. RPBE, without dispersion, has the same sign as r²SCAN+rVV10.", "zero_point_term_to_add_eV": {"r²SCAN+rVV10": 0.02}}, {"quantity": "desorption energy of what leaves", "definition": "The energy of the products apart less that of the path's end. It includes the surface's relaxation afterwards, and no barrier to it was searched for.", "eV": {"r²SCAN+rVV10": 0.31, "CCSD(T) on a cluster": 0.24, "HSE06-D3(BJ)": 0.27, "rev-vdW-DF2": 0.29, "RPBE": -0.02, "ωB97M-V on a cluster": 0.25}, "agreement": "The slab's 3 methods with dispersion agree on the sign, and span 0.04 eV, or 13% of r²SCAN+rVV10's value.", "zero_point_term_to_add_eV": {"r²SCAN+rVV10": -0.01}}], "rate_constants": {"about": "log₁₀ of rates in s⁻¹ over one saddle at one site, by harmonic transition-state theory. Each takes its method's energies, and r²SCAN+rVV10's quantum vibrations of the atoms that the zero-point terms cover, with those under 50 cm⁻¹ raised to that. The spread is that of the methods with dispersion. It isn't the whole error, since tunnelling, other paths, anharmonic motion and the other atoms' entropy are left out. None is given where a barrier is too low for the theory, or from a molecule that the method binds by under 3kT. They haven't been checked against measurements, and aren't rates of growth or etching.", "tables": [{"of": "From the gas over the saddle. It's for a free site and an ideal gas at 1 Torr, and holds while adsorbed molecules mostly desorb again. None is given where they would mostly fill the site.", "rates": [{"celsius": 25, "log10_per_second": {"r²SCAN+rVV10": 3.1, "CCSD(T) on a cluster": -1.6, "HSE06-D3(BJ)": 0.9, "rev-vdW-DF2": 3.9, "RPBE": -3.6, "ωB97M-V on a cluster": -0.7}, "spread_in_decades": 5.5}, {"celsius": 250, "log10_per_second": {"r²SCAN+rVV10": 2.9, "CCSD(T) on a cluster": 0.2, "HSE06-D3(BJ)": 1.6, "rev-vdW-DF2": 3.4, "RPBE": -0.9, "ωB97M-V on a cluster": 0.7}, "spread_in_decades": 3.2}, {"celsius": 600, "log10_per_second": {"r²SCAN+rVV10": 3.1, "CCSD(T) on a cluster": 1.5, "HSE06-D3(BJ)": 2.3, "rev-vdW-DF2": 3.3, "RPBE": 0.8, "ωB97M-V on a cluster": 1.8}, "spread_in_decades": 1.8}]}, {"of": "From the path's start over the saddle. The molecule can desorb instead, so this doesn't rank gases by how readily they react.", "rates": [{"celsius": 25, "log10_per_second": {"r²SCAN+rVV10": 10.8, "CCSD(T) on a cluster": 7.2, "HSE06-D3(BJ)": 9.5, "rev-vdW-DF2": null, "RPBE": null, "ωB97M-V on a cluster": 8.0}}, {"celsius": 250, "log10_per_second": {"r²SCAN+rVV10": 11.5, "CCSD(T) on a cluster": null, "HSE06-D3(BJ)": null, "rev-vdW-DF2": null, "RPBE": null, "ωB97M-V on a cluster": null}}]}, {"of": "Backwards from the path's end over the saddle. The molecule can desorb instead, so this doesn't rank gases by how readily they react.", "rates": [{"celsius": 25, "log10_per_second": {"r²SCAN+rVV10": 7.8, "CCSD(T) on a cluster": 3.8, "HSE06-D3(BJ)": 6.3, "rev-vdW-DF2": 9.2, "RPBE": null, "ωB97M-V on a cluster": 4.7}, "spread_in_decades": 5.4}, {"celsius": 250, "log10_per_second": {"r²SCAN+rVV10": 9.7, "CCSD(T) on a cluster": 7.5, "HSE06-D3(BJ)": 8.9, "rev-vdW-DF2": 10.6, "RPBE": null, "ωB97M-V on a cluster": 8.0}, "spread_in_decades": 3.1}, {"celsius": 600, "log10_per_second": {"r²SCAN+rVV10": 10.9, "CCSD(T) on a cluster": 9.5, "HSE06-D3(BJ)": 10.4, "rev-vdW-DF2": 11.4, "RPBE": null, "ωB97M-V on a cluster": 9.8}, "spread_in_decades": 1.9}]}]}, "notes": ["A separate search over sites and conformers found no product of this equation alone that lies more than 0.05 eV below this path's."], "states": {"about": "All of these are r²SCAN+rVV10's, unless a key names another method. An atom's number is its place in the cell, and a bonded neighbour is any atom within about 1.3 times the sum of the covalent radii, which at a saddle can be a mere contact. Energies count from the surface before the step, with any arriving gas far away. An imaginary wavenumber is from DFT's curvature along a direction that the optimiser's model gave, so its size is roughly a lower limit. Stiff vibrations are the harmonic ones above 1300 cm⁻¹, of the atoms around the reacting bonds alone. An atom's moment is that within its Voronoi cell. A slab's gap and edges are those of the whole thin slab at its k-points, surface states and underside included, so they aren't the material's own. Those points omit Γ, so they can overstate even the slab's gap, and serve only to compare states. Where a molecule has no bound empty level, its LUMO is a state of its box. The dipole is the whole cell's, and is positive where its positive end is on top. Bader's charges are from VASP's smooth valence density, in basins that critic2 found, and in tests lay up to 0.23 e from those of our DFT code (about 6% of Si's, and 10% of H's). ", "in_order": [{"state": "the surface before the step", "is": "a minimum", "lengths_Å": {"C113–H145": 1.1}, "stiff_vibrations_per_cm": [3018, 3030], "bonded_neighbours_Å": {"C113": "H145 1.10, C98 1.54, C102 1.54, C116 1.62", "H145": "C113 1.10"}, "bader_charges_e": {"C113": 0.03, "H145": -0.04}, "gap_eV": {"r²SCAN+rVV10": 4.36, "HSE06-D3(BJ)": 4.62}, "band_edges_from_the_vacuum_eV": {"r²SCAN+rVV10": {"highest_filled": -4.66, "lowest_empty": -0.3}, "HSE06-D3(BJ)": {"highest_filled": -5.11, "lowest_empty": -0.49}}, "dipole_e_Å": 0.0}, {"state": "the arriving gas", "is": "a molecule of CF₃", "bonded_neighbours_Å": {"C161": "F162 1.32, F163 1.32, F164 1.32"}, "bader_charges_e": {"C161": 1.97}, "moments_muB": {"molecule": 1.0, "C161": 0.73}, "homo_lumo_gap_eV": {"r²SCAN+rVV10": 3.85, "HSE06-D3(BJ)": 4.78}}, {"state": "the path's start", "is": "a minimum", "energy_eV": -0.19, "lengths_Å": {"C161–H145": 2.47, "C113–H145": 1.1}, "stiff_vibrations_per_cm": [3008, 3025], "bonded_neighbours_Å": {"C113": "H145 1.10, C98 1.54, C102 1.54, C116 1.62", "H145": "C113 1.10", "C161": "F162 1.32, F163 1.32, F164 1.32"}, "bader_charges_e": {"C113": 0.03, "H145": -0.04, "C161": 1.96, "sum over the atoms from the gas": -0.02}, "moments_muB": {"cell": 1.0, "C161": 0.68}, "gap_eV": {"r²SCAN+rVV10": 1.67, "HSE06-D3(BJ)": 2.25}, "dipole_e_Å": -0.08}, {"state": "the saddle", "is": "a saddle", "energy_eV": 0.05, "lengths_Å": {"C161–H145": 1.42, "C113–H145": 1.3}, "angles_deg": {"C113–H145–C161": 173}, "imaginary_wavenumber_per_cm": 1319, "stiff_vibrations_per_cm": [1347, 1369, 3029], "bonded_neighbours_Å": {"C113": "H145 1.30, C98 1.52, C102 1.52, C116 1.61", "H145": "C113 1.30", "C161": "F162 1.34, F163 1.34, F164 1.34"}, "bader_charges_e": {"C113": -0.1, "H145": 0.16, "C161": 1.8}, "moments_muB": {"cell": 1.0, "C161": 0.33, "C113": 0.31}, "gap_eV": {"r²SCAN+rVV10": 1.7, "HSE06-D3(BJ)": 2.56}, "dipole_e_Å": -0.34}, {"state": "the path's end", "is": "a minimum", "energy_eV": -0.37, "lengths_Å": {"C161–H145": 1.1, "C113–H145": 2.15}, "stiff_vibrations_per_cm": [1398, 1399, 2935, 3013], "bonded_neighbours_Å": {"C113": "C98 1.50, C102 1.50, C116 1.59", "H145": "C161 1.10", "C161": "H145 1.10, F162 1.34, F164 1.34, F163 1.34"}, "bader_charges_e": {"C113": -0.11, "H145": 0.17, "C161": 1.8}, "moments_muB": {"cell": 1.0, "C113": 0.67}, "gap_eV": {"r²SCAN+rVV10": 2.36, "HSE06-D3(BJ)": 3.1}, "dipole_e_Å": -0.39}, {"state": "the surface after the step", "is": "a minimum", "stiff_vibrations_per_cm": [3019], "bonded_neighbours_Å": {"C113": "C98 1.50, C102 1.51, C116 1.59"}, "bader_charges_e": {"C113": -0.09}, "moments_muB": {"cell": 1.0, "C113": 0.76}, "gap_eV": {"r²SCAN+rVV10": 2.6, "HSE06-D3(BJ)": 3.32}, "band_edges_from_the_vacuum_eV": {"r²SCAN+rVV10": {"highest_filled": -4.33, "lowest_empty": -1.73}, "HSE06-D3(BJ)": {"highest_filled": -4.78, "lowest_empty": -1.46}}, "dipole_e_Å": -0.08}, {"state": "the leaving gas", "is": "a molecule of CHF₃", "lengths_Å": {"C161–H145": 1.09}, "stiff_vibrations_per_cm": [1367, 1367, 3102], "bonded_neighbours_Å": {"H145": "C161 1.09", "C161": "H145 1.09, F163 1.34, F164 1.34, F162 1.34"}, "bader_charges_e": {"H145": 0.11, "C161": 1.89}, "homo_lumo_gap_eV": {"r²SCAN+rVV10": 9.8, "HSE06-D3(BJ)": 10.61}}]}, "structures": {"about": "Positions in Å of the reacting groups and the atoms that hold them, with the vacuum along +z. The minima and saddles are r²SCAN+rVV10's. The slab is periodic in its plane, so two bonded atoms may be printed a cell apart.", "the path's start": "C98 6.29 8.74 12.31; C102 8.80 8.74 12.31; C113 7.55 8.38 13.11; C116 7.55 6.75 13.10; H145 7.55 8.80 14.13; C161 7.89 9.94 16.28; F162 8.00 8.73 16.80; F163 8.81 10.75 16.77; F164 6.68 10.43 16.48", "the saddle": "C98 6.29 8.74 12.32; C102 8.81 8.74 12.32; C113 7.55 8.36 13.08; C116 7.55 6.75 13.10; H145 7.53 8.81 14.29; C161 7.52 9.15 15.67; F162 7.51 8.01 16.39; F163 8.61 9.85 16.01; F164 6.44 9.87 16.01", "the path's end": "C98 6.29 8.75 12.32; C102 8.80 8.75 12.32; C113 7.55 8.35 13.03; C116 7.55 6.76 13.10; H145 7.61 9.01 15.08; C161 7.62 9.33 16.13; F162 7.63 8.28 16.96; F163 8.70 10.09 16.40; F164 6.52 10.07 16.41"}, "run_times": ["search for the step's paths with the learned potential PET-MAD and D3(BJ) (164 atoms): 2,358 s on 16 vCPUs (AMD EPYC).", "starts for a second search with the learned potential PET-MAD and D3(BJ) (164 atoms): 392 s on 8 vCPUs (AMD EPYC).", "searches for saddles and their ends with a learned potential, and not DFT (164 atoms): 42 s on one shared H100.", "single points on a second search's paths with the learned potential PET-MAD and D3(BJ) (164 atoms): 42 s on 4 vCPUs (Intel Xeon).", "search for the lowest product with the learned potential PET-MAD and D3(BJ) (164 atoms): 130 s on 16 vCPUs (Intel Xeon).", "first guesses at the step's saddles with the learned potential PET-MAD and D3(BJ) (164 atoms): 415 s on 16 vCPUs (AMD EPYC).", "relaxations with a learned potential, and not DFT (159 atoms): 11 s on one shared H100.", "checks of the proposed structures with the learned potential PET-MAD and D3(BJ) (164 atoms): 49 s on 8 vCPUs (AMD EPYC).", "single points of a molecule or a capped cluster in HSE06-D3(BJ), ωB97M-V, r²SCAN+rVV10, in a triple-zeta basis, in PySCF, 7 runs (4 to 18 atoms): 27 to 252 s each on 8 vCPUs (AMD EPYC, Intel Xeon).", "CCSD(T) of a molecule or a capped cluster in a triple-zeta basis, with MP2 in a quadruple-zeta one, in PySCF, 4 runs (4 to 14 atoms): 24 to 153 s each on 8 vCPUs (AMD EPYC, Intel Xeon).", "CCSD(T) of a molecule or a capped cluster in a triple-zeta basis, with MP2 in a quadruple-zeta one, in PySCF, 3 runs (18 atoms): 2,947 to 3,047 s each on 16 vCPUs (AMD EPYC)."]}